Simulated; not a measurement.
{"formula": "Cu2SnS3", "space_group": "Cc", "property": "relaxed structure and ground state", "method": {"name": "LDA", "program": "dft", "in_general": "The crystal is relaxed with density functional theory in a plane-wave PAW code, using LDA, the local density approximation, with spin. DFT starts from a learned potential's guess (PET-MAD or PET-OMat) where that lies near the starting structure, and from the starting structure too where the guess goes far. A few collinear magnetic orders are tried wherever a moment survives, and the relaxation keeps the starting symmetry unless such an order lowers it. All this is at 0 K, for perfectly ordered crystals, without zero-point energy, spin–orbit coupling, a Hubbard U or long-range dispersion forces.", "caveats": ["Its PAW files were made for PBE, and in tests two programs' LDA formation energies typically differed by 0.01 eV per atom, and by 0.02 in oxides."]}, "values": {"volume_Å3_per_atom": 18.93, "density_g_per_cm3": 5.0, "formation_energy_eV_per_atom": -0.381, "band_gap_eV": 0.0, "magnetic_order": "none"}, "structure": {"cell": {"a": 6.526, "b": 11.296, "c": 6.546, "beta": 109.68}, "sites": [["Cu", "4a", 0, 0.0814, 0], ["Cu", "4a", 0.0089, 0.2482, 0.4996], ["Sn", "4a", 0.0197, 0.4069, 0.0172], ["S", "4a", 0.3662, 0.0934, 0.1127], ["S", "4a", 0.3726, 0.2639, 0.6369], ["S", "4a", 0.4108, 0.4155, 0.1371]], "relaxed_in": "LDA", "starting_structure": "a measured one from the Crystallography Open Database", "before_relaxation": {"space_group": "Cc", "cell": {"a": 6.656, "b": 11.525, "c": 6.658, "beta": 109.51}, "sites": [["Cu", "4a", 0, 0.0832, 0], ["Cu", "4a", 0.0045, 0.2475, 0.4996], ["Sn", "4a", 0.007, 0.4147, 0.0023], ["S", "4a", 0.3563, 0.0905, 0.0967], ["S", "4a", 0.3751, 0.2679, 0.6327], ["S", "4a", 0.4043, 0.4104, 0.1094]]}}, "measured": ["Measured at an unlisted temperature: a = 6.656 Å, b = 11.525 Å, c = 6.658 Å and β = 109.51° (Kumar et al., Journal of Materials Chemistry A, 2021; COD 7246217). The relaxed volume is 5.6% smaller. In the measured cell, the relaxed fractional coordinates put every atom within 0.13 Å of its measured place."], "notes_on_the_results": {"notes": ["Relaxed Cu₂SnS₃: space group Cc, 12 atoms in the primitive cell, 18.93 Å³ per atom, 5.00 g/cm³", "Neighbours: Cu1 has 4 S (1 at 2.24, 2 at 2.25 and 1 at 2.26 Å) [CuS₄ tetrahedron, angles 102 to 115°]. Cu2 has 4 S (3 at 2.24 and 1 at 2.25 Å) [CuS₄ tetrahedron, angles 108 to 115°]. Sn has 4 S (1 at 2.40, 1 at 2.41 and 2 at 2.50 Å) [SnS₄ tetrahedron, angles 102 to 115°]. S1 has 2 Cu at 2.25 and 2.26 Å (117° apart) and 2 Sn at 2.50 Å. S2 has 3 Cu (2 at 2.24 and 1 at 2.25 Å) and 1 Sn at 2.40 Å. S3 has 3 Cu (2 at 2.24 and 1 at 2.25 Å) and 1 Sn at 2.41 Å. The shortest Cu–Sn distance is 3.63 Å, Cu–Cu 3.72 Å and Sn–Sn 3.89 Å.", "Formation energy: −0.381 eV per atom, from fcc Cu (space group Fm-3m), white Sn (space group I4_1/amd; LDA puts this form 18 meV per atom lower than grey Sn) and orthorhombic S₈ (space group Fddd).", "Magnetism: no moments. No lower state came from starting with parallel spins.", "Band gap (LDA): none, or under 0.05 eV, as the valence and conduction bands touch or nearly do. They are at most 0.02 eV apart, and the search goes no further. The density of states at the Fermi level, averaged over about 0.1 eV, is under 0.02 per eV per atom."]}, "run_times": {"this_calculation": ["LDA single point, 4 runs (12 atoms): from 10 s (36 k-points, spin-polarised) to 21 s (160 k-points, spin-polarised, light settings) on 4 vCPUs (AMD EPYC), summing to 62 s.", "LDA single point (12 atoms, 448 k-points): 27 s on 16 vCPUs (Intel Xeon).", "LDA relaxation (12 atoms, 192 k-points, 6 steps): 19 s on 16 vCPUs (AMD EPYC).", "LDA single point with band energies (12 atoms, 6×6×6 k-mesh, bands at 277 k-points): 15 s on 16 vCPUs (AMD EPYC).", "LDA single point with band energies, 2 runs (12 atoms, 6×6×6 k-mesh): 18 s (bands at 26 k-points) and 20 s (bands at 24 k-points) on 4 vCPUs (AMD EPYC).", "Together these used 23 vCPU-minutes."]}}